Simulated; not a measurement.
{"subject": "Segregation of B as an interstitial to the Σ5 (310)[001] symmetric tilt boundary of NiAl (CsCl type)", "series": ["Guests as interstitials at the Σ5 (310)[001] symmetric tilt boundary of NiAl (CsCl type), in which the guest changes", "B as an interstitial at the grain boundaries of NiAl (CsCl type), in which the boundary changes"], "method": "Plane-wave PAW r²SCAN, at a cutoff of 480 eV, with no spin–orbit coupling, zero-point energy or entropy. The periodic cell has 168 sites and one guest for every 0.78 nm² of the boundary, 8.6 Å from its images. Its size is fixed, and its second boundary, whose atoms are held, is 13.1 Å away. The learned potential PET-MAD proposed forms at the boundary from 66 starts. r²SCAN relaxed 3 of those forms, mostly the likeliest to be lowest. The perfect crystal, in a cell of 128 sites, was searched likewise. Throughout, the perfect crystal included, the guest is an added atom. It may prefer another sort of site, which isn't compared here. A guest beside a vacancy wasn't tried, and a large one may lie lower there. Relaxations ran to 0.015 eV/Å, looser than the program's default, on 5 k-points with a Gaussian smearing of 0.25 eV. Each energy is a single point on 28 k-points, at a smearing of 0.15 eV, with a search for lower electronic states, extrapolated to no smearing. In those the program solves a few k-points and interpolates to the rest, which isn't its default, and the search's trials take a coarser mesh. The other cells' meshes are about as dense. The other methods are such single points on r²SCAN's lowest structures, scaled to their own volume of NiAl: PBEsol (360 eV, lengths × 0.9993) and RPBE (360 eV, lengths × 1.0186). Neighbours are an element's atoms up to 1.25 times as far as its nearest. A Bader charge is left out where the program warned that the basins are ill-defined. A segregation energy is a form's energy less that of the guest's lowest form in the perfect crystal, so a negative one means that the boundary binds it. Whether the guest would dissolve or precipitate isn't tested.", "known_errors": "In our tests on 6 cases in conducting compounds, twice the area moved the lowest segregation energy by 0.03 eV on average (3% of the mean size, and at most 0.05 eV), and the change in the work of separation by 0.02 eV on average (2% of the mean size, and at most 0.03 eV). Harder searches on other potentials found a form over 0.05 eV lower, in the bulk or at the boundary, in 1 of 20 random cases, and on the faces in 1 of 20. The wider cells were of NiAl, RuAl and TiN, the searches were in those, ZrN and TaN, and neither had a silicide or an antisite. An added guest in a conducting compound has many forms. ", "lab_check": "Too few measurements could be compared to pass or fail our segregation energies in conducting compounds. Against the only one, a loosely measured free energy in NiAl, r²SCAN bound the guest too strongly, by 438% of the measured size.", "clean_boundary": {"method": "r²SCAN", "crystal": "CsCl type", "sigma": 5, "disorientation_deg": 36.87, "energy_J_m2": 1.22, "excess_volume_A": 0.39, "work_of_separation_J_m2": 3.52, "roomiest_hole_radius_A": 2.18, "roomiest_hole_radius_in_the_bulk_A": 1.6, "repeat_in_coincidence_cells": 1, "found_by": "A search of 664 trials on interatomic potentials, ranked by the learned PET-MAD, varied the grains' slide, the boundary's number of atoms and its repeat, at the crystal's composition. r²SCAN relaxed the lowest candidates, and this is the lowest of those that ended soundly, or the simplest that ties with it."}, "in_the_perfect_crystal": [{"form": "interstitial", "r²SCAN": {"nearest_site_of_the_clean_cell_A": 1.43, "guest_to_neighbours_A": {"Ni": [1.79, 1.79], "Al": [2.13, 2.13, 2.13, 2.13]}, "guest_Voronoi_volume_A3": 8.1, "largest_move_of_the_host_A": 0.36, "guest_Bader_charge_e": -1.79}}], "at_the_boundary": [{"form": "interstitial, on the plane", "such_places_per_nm2": 3.86, "r²SCAN": {"nearest_site_of_the_clean_cell_A": 2.03, "guest_to_neighbours_A": {"Ni": [2.07, 2.07, 2.07, 2.07, 2.17, 2.17], "Al": [2.24, 2.24]}, "guest_Voronoi_volume_A3": 8.1, "largest_move_of_the_host_A": 0.21, "segregation_energy_eV": -3.61}}, {"form": "interstitial, on the plane", "such_places_per_nm2": 3.86, "r²SCAN": {"nearest_site_of_the_clean_cell_A": 2.16, "guest_to_neighbours_A": {"Ni": [2.09, 2.09], "Al": [2.21, 2.21, 2.21, 2.21, 2.3, 2.3]}, "guest_Voronoi_volume_A3": 8.9, "largest_move_of_the_host_A": 0.1, "segregation_energy_eV": -2.67}}, {"form": "near a site of Ni, whose atom it has pushed into a hole, 0.9 Å from the plane", "such_places_per_nm2": 7.71, "r²SCAN": {"site_without_the_guest": {"neighbours": "5 Ni at a mean 2.71 Å and 6 Al at a mean 2.48 Å", "Voronoi_volume_A3": 12.6}, "guest_off_that_site_A": 0.71, "guest_to_neighbours_A": {"Ni": [1.95, 2.08, 2.26, 2.29], "Al": [2.21, 2.29, 2.45, 2.55, 2.64]}, "guest_Voronoi_volume_A3": 9.7, "largest_move_of_the_host_but_for_the_pushed_atom_A": 0.44, "segregation_energy_eV": -1.68}}], "lowest_form": {"segregation_energy_eV": {"r²SCAN": -3.61, "PBEsol": -3.53, "RPBE": -3.1}, "agreement": "The methods agree on the sign. In r²SCAN, PBEsol and RPBE the boundary binds the guest. They span 0.51 eV, or 14% of the largest."}, "cohesion": {"method": "The cell is parted at the weakest cut that was found for the clean boundary (others may be as weak) by 13 Å of vacuum, with a dipole correction, and relaxed. The change in the work of separation is the guest's energy on the faces less that in its lowest form at the boundary (Rice and Wang's measure), so a positive one strengthens it and a negative one embrittles it. This is ideal brittle parting, with no plasticity, and it matters only as far as the guest gathers there. r²SCAN relaxed 3 of the potential's forms on the faces.", "lab_check": "Too few measurements could be compared to pass or fail our changes to cohesion in conducting compounds. r²SCAN had the right sign for 0 of 2 guests that mechanical tests find to strengthen NiAl's boundaries, or for 2 of 2 with the guest left where the cut finds it. No other compound was checked.", "doubts": ["Some of these results are doubtful; see the notes after them."], "with_the_guest_in_its_lowest_form_on_or_just_under_either_face": {"form": "added, 0.1 Å beyond the outermost plane of a face that ends in Al and Ni", "r²SCAN": {"guest_to_neighbours_A": {"Ni": [1.95, 1.95, 2.0, 2.0], "Al": [2.24]}, "largest_move_of_the_host_A": 0.15, "change_in_work_function_eV": 0.11, "segregation_energy_eV": -3.35}, "change_in_work_of_separation_eV_per_guest": {"r²SCAN": 0.26, "PBEsol": 0.31, "RPBE": 0.29}, "at_this_coverage": {"r²SCAN": {"J_m2": 0.05, "percent_of_the_clean_work": 1.5}}, "agreement": "The methods agree on the sign. In r²SCAN, PBEsol and RPBE it raises the work of separation of the boundary. They span 0.05 eV, or 16% of the largest."}, "with_the_guest_left_where_that_cut_finds_it": "That cut misses the guest, which stays 1.6 Å under a face.", "notes_on_the_results": {"doubts": ["In r²SCAN, on the faces, the cell without the guest is magnetic, which may be an artefact."]}}, "structure": {"about": "The lowest form at the boundary, relaxed in r²SCAN, in Å, from the guest outwards. The boundary is normal to z.", "cell": [[8.591, 0.0, 0.0], [0.0, 9.056, 0.0], [0.0, 0.0, 26.144]], "atoms": "B 0.00 0.00 0.00; Ni 1.39 0.95 -1.20; Ni -1.39 0.95 -1.20; Ni 1.39 0.95 1.20; Ni -1.39 0.95 1.20; Ni 1.36 -1.69 0.00; Ni -1.35 -1.69 0.00; Al 0.00 -0.90 2.06; Al 0.00 -0.90 -2.06; Al 0.00 2.82 0.00; Al 0.00 1.87 -2.95; Al 0.00 1.87 2.95; Al 2.88 -0.87 -1.91; Al -2.88 -0.87 1.91; Al 2.88 -0.87 1.91; Al -2.88 -0.87 -1.91; Al 0.00 -3.54 1.28; Al 0.00 -3.54 -1.28; Al -2.85 2.78 0.00; Al 2.85 2.78 0.00; Ni 1.46 0.04 -3.79; Ni 1.46 0.04 3.79; Ni -1.46 0.04 3.79; Ni -1.46 0.04 -3.79; Ni 1.44 -2.65 -3.02; Ni -1.45 -2.65 -3.02; Ni -1.45 -2.65 3.02; Ni 1.45 -2.65 3.02; Ni 1.43 3.63 2.00; Ni 1.43 3.63 -2.00; Ni -1.43 3.63 -2.00; Ni -1.43 3.63 2.00; Al 2.87 1.87 -2.93; Al 2.87 1.87 2.93; Al -2.87 1.87 2.93; Al -2.87 1.87 -2.93; Ni 4.29 1.00 -1.19; Ni -4.29 1.00 1.19; Ni -4.29 -1.85 0.00; Al -2.85 -3.54 1.28; Al 2.85 -3.54 -1.28; Al -2.86 -3.54 -1.28; Al 2.86 -3.54 1.28; Al 0.00 -1.75 4.78; Al 0.00 -1.74 -4.78; Ni 1.44 2.76 -4.74; Ni 1.44 2.76 4.74; Ni -1.44 2.76 -4.74; Ni -1.44 2.76 4.75; Al 0.00 0.94 5.62; Al 0.00 0.94 -5.62; Ni 4.29 0.04 -3.77; Ni 4.29 0.04 3.77; Al 2.87 -1.75 4.77; Al 2.87 -1.75 -4.77; Al -2.87 -1.75 4.77; Al -2.87 -1.75 -4.77; Ni 4.30 -2.64 -2.99; Ni -4.30 -2.64 2.99; Al 0.00 -4.49 3.86; Al 0.00 -4.49 -3.86; Ni 4.29 3.63 -2.00; Ni -4.30 3.63 2.00; Al 2.87 0.94 5.62; Al 2.87 0.94 -5.62; Al -2.87 0.94 5.62; Al -2.87 0.94 -5.62; Al 2.87 -4.49 3.86; Al 2.87 -4.49 -3.86; Al -2.87 -4.49 3.86; Al -2.87 -4.49 -3.86; Ni 1.43 -0.85 6.56; Ni -1.44 -0.85 6.56; Ni 1.43 -0.85 -6.56; Ni -1.44 -0.85 -6.56; Ni 1.43 -3.56 -5.69; Ni 1.43 -3.56 5.69; Ni -1.44 -3.56 5.69; Ni -1.44 -3.56 -5.69; Ni 4.29 2.76 -4.74; Ni 4.29 2.76 4.74; Al 0.00 3.68 6.55; Al 0.00 3.67 -6.55; Ni 1.43 1.85 7.41; Ni -1.43 1.85 7.41; Ni 1.43 1.85 -7.42; Ni -1.43 1.85 -7.42; Ni 4.29 -0.85 6.57; Ni 4.29 -0.85 -6.57; Al 0.00 -2.64 7.49; Al 0.00 -2.64 -7.49; Ni 4.29 -3.56 -5.69; Ni 4.29 -3.56 5.69; Al 2.86 3.68 6.55; Al 2.86 3.68 -6.55; Al -2.87 3.68 6.55; Al -2.87 3.68 -6.55; Al 0.00 0.05 8.35; Al 0.00 0.05 -8.35; Al 2.86 -2.64 7.49; Al 2.86 -2.64 -7.49; Al -2.87 -2.64 7.49; Al -2.87 -2.64 -7.49; Ni 4.29 1.85 7.41; Ni 4.29 1.85 -7.42; Al 2.86 0.05 8.35; Al 2.86 0.05 -8.35; Al -2.87 0.05 8.35; Al -2.87 0.05 -8.35; Ni 1.43 -4.46 8.35; Ni -1.43 -4.46 8.35; Ni 1.43 -4.46 -8.35; Ni -1.43 -4.46 -8.35; Ni 1.43 -1.73 9.34; Ni -1.43 -1.73 9.34; Ni 1.43 -1.73 -9.34; Ni -1.43 -1.73 -9.34; Al 0.00 2.78 9.23; Al 0.00 2.78 -9.23; Al 2.86 2.78 9.23; Al -2.87 2.78 9.23; Al 2.86 2.78 -9.23; Al -2.87 2.78 -9.23; Ni 1.43 0.93 10.11; Ni -1.44 0.93 10.11; Ni 1.43 0.93 -10.11; Ni -1.44 0.93 -10.11; Ni 4.29 -4.46 8.35; Ni 4.29 -4.46 -8.36; Ni 4.29 -1.73 9.34; Ni 4.29 -1.73 -9.34; Al 0.00 -3.56 10.16; Al 0.00 -3.56 -10.16; Ni 4.29 0.93 10.11; Ni 4.29 0.93 -10.11; Al 2.86 -3.56 10.16; Al -2.87 -3.56 10.16; Al 2.86 -3.56 -10.16; Al -2.87 -3.56 -10.16; Al 0.00 -0.84 11.22; Al 0.00 -0.84 -11.22; Al 2.86 -0.84 11.22; Al -2.87 -0.84 11.22; Al 2.86 -0.84 -11.22; Al -2.87 -0.84 -11.22; Ni 1.43 3.73 11.07; Ni -1.44 3.73 11.07; Ni 1.43 3.73 -11.07; Ni -1.44 3.73 -11.07; Al 0.00 1.87 11.80; Al 0.00 1.87 -11.80; Ni 1.43 -2.70 11.89; Ni -1.44 -2.70 11.89; Al 2.86 1.87 11.80; Ni 1.43 -2.70 -11.89; Ni -1.44 -2.70 -11.89; Al -2.87 1.87 11.80; Al 2.86 1.87 -11.80; Al -2.87 1.87 -11.80; Ni 4.29 3.73 11.07; Ni 4.29 3.73 -11.07; Ni 4.29 -2.70 11.89; Ni 4.29 -2.70 -11.89; Ni 1.43 0.17 13.07; Ni -1.44 0.17 13.07; Ni 4.29 0.17 13.07; Al 0.00 -4.50 13.07; Al 2.86 -4.50 13.07; Al -2.87 -4.50 13.07"}, "run_times": ["relaxations with the learned potential PET-MAD, which propose the guest's sites, 3 runs (128 to 168 atoms): 194 to 367 s each on 16 vCPUs (AMD EPYC).", "r²SCAN relaxation, 14 runs (128 to 169 atoms): 86 to 203 s each on 8 vCPUs (AMD EPYC).", "r²SCAN single point, with a search for lower electronic states, in the DFT code, 3 runs (128 to 169 atoms): 30 to 95 s each on one H200.", "r²SCAN single point, with a search for lower electronic states, in the DFT code, 4 runs (129 to 169 atoms): 258 to 632 s each on 16 vCPUs (AMD EPYC).", "PBEsol stresses of the perfect crystal, for its lattice, in the DFT code (2 atoms): 5 s on 16 vCPUs (AMD EPYC).", "PBEsol single point, with a search for lower electronic states, in the DFT code, 2 runs (128 to 129 atoms): 56 to 61 s each on 16 vCPUs (AMD EPYC).", "RPBE stresses of the perfect crystal, for its lattice, in the DFT code (2 atoms): 7 s on 16 vCPUs (AMD EPYC).", "RPBE single point, with a search for lower electronic states, in the DFT code, 2 runs (128 to 129 atoms): 88 to 92 s each on 16 vCPUs (AMD EPYC).", "PBEsol single point, with a search for lower electronic states, in the DFT code (169 atoms): 30 s on one H100.", "PBEsol single point, with a search for lower electronic states, in the DFT code, 4 runs (168 to 169 atoms): 26 to 35 s each on one H200.", "RPBE single point, with a search for lower electronic states, in the DFT code, 5 runs (168 to 169 atoms): 21 to 38 s each on one H200.", "r²SCAN relaxation, 5 runs (168 to 169 atoms): 24 to 48 s each on one H200.", "r²SCAN relaxation (169 atoms): 24 s on one H100.", "r²SCAN single point, with a search for lower electronic states, in the DFT code, 2 runs (168 to 169 atoms): 103 to 107 s each on one H100."]}